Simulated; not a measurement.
{"formula": "C8H12Cu2O8P2", "space_group": "P2_1/c", "property": "surface energy and band edges", "of": {"face": "(0 1 1)", "termination": "H (out of HO), with H (out of CH2O3) at 0.16 Å, O at 0.66 Å, half a plane of H at 1.20 Å, 3 H at 1.65 Å, Cu at 1.85 Å, H at 1.96 Å, CHO3 (out of CH2O3) at 2.25 Å, O (out of HO) at 2.46 Å and CuC at 2.58 Å beneath it as cut"}, "method": {"name": "r²SCAN+rVV10 on a slab", "program": "dft", "known_error": "Magnets with a gap are untested, and on ten faces of other crystals ionisation energies were on average 0.8 eV too low in r²SCAN and 0.4 eV off in HSE06, and up to 1.7 and 1.1 too low."}, "notes": ["The slab was started in the crystal's magnetic order, and no other was tried at the face.", "The band edges are the crystal's own, and leave out the face's states in the gap.", "The moments are sizes, for each element's outermost atoms, however deep those lie. Each is within a sphere whose radius is about 0.4 of its atom's shortest bond, so a change in that bond at the face changes the value by that alone.", "The cut isn't flat, but goes round some atoms.", "The cut breaks 3.6 Cu–O (1.94 to 2.38 Å) bonds per nm², besides 5.4 H···O (1.65 to 1.77 Å) hydrogen bonds, for the two new faces together.", "The slab's atoms weren't shaken in DFT, so any distortion that orders the orbitals at the face may have been missed. In our tests with a U on six faces whose ions have a choice of orbitals, shaking lowered two surface energies, by 12 and 23%.", "The slab is bare and stoichiometric. A learned potential (PET-OMat) chose its cut and starting positions, from which r²SCAN+rVV10 relaxed it, with its middle held. A reconstruction may have been missed.", "The remaining notes are on the crystal's structure and ground state.", "r²SCAN binds monovalent Cu in oxides too weakly against divalent Cu and the metal, by about 0.1 eV for each Cu atom in our test against measurement. So it makes Cu₂O unstable against CuO and Cu, though the real one is stable.", "Without a U, the gap in r²SCAN+rVV10 of a compound with moments on an open d shell can be several times too narrow.", "r²SCAN+rVV10 can choose the wrong magnetic order, or give one to a crystal that really has none."], "caution": "Some of these results are doubtful; see the notes after them.", "structure": {"cell": {"a": 10.708, "b": 7.489, "c": 7.328, "beta": 93.03}, "sites": [["Cu", "4e", 0.0349, 0.1884, 0.0663], ["H", "4e", 0.1786, 0.0739, 0.3057], ["H", "4e", 0.1728, 0.5604, 0.6412], ["H", "4e", 0.3052, 0.0644, 0.8515], ["H", "4e", 0.3149, 0.6697, 0.3324], ["H", "4e", 0.3779, 0.2596, 0.5984], ["H", "4e", 0.4523, 0.6984, 0.6141], ["C", "4e", 0.3029, 0.5462, 0.2536], ["C", "4e", 0.4033, 0.5238, 0.1205], ["C", "4e", 0.4313, 0.1457, 0.5545], ["C", "4e", 0.4728, 0.6691, 0.0636], ["P", "4e", 0.1444, 0.5462, 0.1563], ["O", "4e", 0.0598, 0.506, 0.3146], ["O", "4e", 0.1193, 0.7281, 0.0645], ["O", "4e", 0.1318, 0.1046, 0.5138], ["O", "4e", 0.1884, 0.0663, 0.1718]], "relaxed_in": "r²SCAN+rVV10", "starting_structure": "a measured one from the Crystallography Open Database", "slab": {"atoms": 256, "thickness_A": 20.9, "surface_cell": {"a": 10.48, "b": 10.71, "gamma": 87.9}}}, "values": {"surface_energy_J_per_m2": 0.38, "ionisation_energy_eV": 5.47, "electron_affinity_eV": 4.12, "gap_at_face_eV": 0.58, "empty_surface_states_below_conduction_bottom_eV": 0.77, "tensile_surface_stress_averaged_over_directions_N_per_m": 0.3, "outer_atoms_move_out_from_slab_middle_A": {"H": -0.96}, "moment_within_spheres_of_topmost_atoms_μB": {"Cu": 0.65}, "their_moment_within_spheres_in_the_crystal_μB": {"Cu": 0.71}}, "ground_state": {"method": "r²SCAN+rVV10", "program": "dft", "energy_above_hull_meV_per_atom": 118, "magnetic_order": "ferrimagnetic", "kind_of_order_is_decided_in_this_method": false}, "notes_on_the_results": {"notes": ["Relaxing moves H atoms by up to 2.9 Å, so the values are of a face that has rearranged, and may no longer end as it was cut.", "A calculation of the band edges in HSE06 failed.", "Another cut of this face gives 0.4 J/m².", "The remaining notes are on the crystal's structure and ground state.", "The magnetic order is undecided, since the lowest states are too close to rank with confidence.", "The gap depends on the order: in r²SCAN+rVV10 and on the same k-points, another state, with opposed spins and no net moment, has a gap that is 0.07 eV wider."]}, "run_times": {"this_property": ["The learned potential PET-OMat, first guess at the structure, which DFT may not use (64 atoms): 26 s on 4 vCPUs (AMD EPYC).", "The learned potential PET-OMat, screening and relaxations of candidate slabs, 6 runs: from 8 s (at most 96 atoms) to 33 min (at most 200 atoms, 11 faces) on 16 vCPUs, summing to 50 min.", "r²SCAN+rVV10 relaxation in a fixed cell, 7 runs (spin-polarised, cell with vacuum): from 3.5 min (192 atoms, 4 k-points, 8 steps) to 26 min (256 atoms, 9 k-points, 14 steps) on 16 vCPUs (AMD EPYC), summing to 62 min.", "r²SCAN+rVV10 single point, 13 runs (spin-polarised): from 66 s (128 atoms, 6 k-points, cell with vacuum) to 8.4 min (256 atoms, 9 k-points, cell with vacuum) on 16 vCPUs (AMD EPYC), summing to 41 min.", "r²SCAN+rVV10 single point with band energies, 4 runs (spin-polarised): from 27 s (64 atoms, 12 k-points, bands at 1 k-point) to 26 min (256 atoms, 9 k-points, bands at 14 k-points, cell with vacuum) on 16 vCPUs, summing to 61 min.", "HSE06 single point with band energies (64 atoms, 12 k-points, bands at 2 k-points, spin-polarised): 1.9 min on 16 vCPUs (AMD EPYC).", "HSE06 single point (192 atoms, 4 k-points, spin-polarised, cell with vacuum): 2.9 h on 32 vCPUs (AMD EPYC).", "HSE06 single point, out of memory (192 atoms, 4 k-points, spin-polarised, cell with vacuum): 27 s on 16 vCPUs (AMD EPYC).", "HSE06 single point (128 atoms, 6 k-points, spin-polarised, cell with vacuum): 12 min on 16 vCPUs (AMD EPYC).", "Together these used 153 vCPU-hours.", "These runs were for 4 cuts of its faces together."]}}